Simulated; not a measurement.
{"formula": "Pu(SeO3)2", "space_group": "P2_1/c", "property": "band gap", "method": {"name": "HSE06, without phonons or spin–orbit coupling", "program": "dft", "known_error": "We have no test on such magnets, and in our tests on four magnetic dioxides of actinides HSE06 missed the measured gap by 0.3 eV on average."}, "notes": ["The least direct gap is taken within one spin.", "HSE06's band edges were sought on its k-mesh, at points where the ground state's bands lie at or near their edges, and where its own levels pointed to a narrower gap. So a place that symmetry doesn't fix is usually taken from those bands, and is only rough.", "Spin–orbit coupling, which is left out, splits a partly filled f shell, and may change this gap markedly.", "Coordinates of k are in the reciprocal axes of the conventional cell.", "The remaining notes are on the crystal's structure and ground state.", "A partly filled 5f shell has several states in r²SCAN, and a calculation can end in one that is up to 0.1 eV per atom above the lowest, with another gap and another ranking of the magnetic orders.", "r²SCAN puts the filled 5f levels of plutonium too high and the empty ones too low, so the real gap may be much wider than r²SCAN's, as it was by 1.5 to 2 eV in our tests of three dioxides.", "r²SCAN can choose the wrong magnetic order, or give one to a crystal that really has none."], "caution": "The crystal's structure or ground state is in some doubt; see the notes after the results.", "values": {"band_gap_eV": 2.72, "gap_type": "indirect", "valence_top_at": "zone-boundary point k = (0, 0.5, 0.5)", "conduction_bottom_at": "near k = (0.33, 0, −0.53)", "least_direct_gap_eV": 2.79, "least_direct_gap_at": "zone-boundary point k = (0.5, 0, 0)", "band_gap_with_spin_orbit_eV": null}, "structure": {"cell": {"a": 7.027, "b": 10.755, "c": 8.54, "beta": 125.18}, "sites": [["Pu", "4e", 0.2455, 0.0969, 0.4894], ["Se", "4e", 0.1969, 0.7134, 0.9291], ["Se", "4e", 0.2872, 0.0729, 0.0664], ["O", "4e", 0.0127, 0.5998, 0.9188], ["O", "4e", 0.0506, 0.7441, 0.1982], ["O", "4e", 0.165, 0.0981, 0.1874], ["O", "4e", 0.3783, 0.5994, 0.9432], ["O", "4e", 0.4158, 0.2145, 0.0996], ["O", "4e", 0.4713, 0.0155, 0.7833]], "relaxed_in": "r²SCAN", "starting_structure": "a calculated one from the Materials Project"}, "ground_state": {"method": "r²SCAN", "program": "dft", "energy_above_hull_meV_per_atom": 0, "band_gap_eV": 1.34, "band_gap_with_spin_orbit_eV": 1.34, "magnetic_order": "ferromagnetic"}, "notes_on_the_results": {"notes": ["Both edges belong to the majority spin.", "HSE06 with spin–orbit coupling isn't set up here for magnets. The change that the coupling makes in r²SCAN would leave a gap of 2.72 eV, but what it does to this partly filled shell there needn't hold in HSE06.", "The remaining notes are on the crystal's structure and ground state.", "The ground state's moments on plutonium are the spins alone, without the orbital moments that spin–orbit coupling brings. The real moments on plutonium, and their order, may be quite different, or they may vanish."]}, "run_times": {"this_property": ["HSE06 single point with band energies, 2 runs (36 atoms, 12 k-points, bands at 8 k-points, spin-polarised): 16 to 29 min each on 16 vCPUs (AMD EPYC).", "PBEsol+U single point, 2 runs (36 atoms, 6 k-points, spin-polarised): 32 to 99 s each on 4 vCPUs (AMD EPYC).", "PBEsol+U search for the lowest filling of the orbitals (36 atoms, 6 k-points, spin-polarised, light settings): 4.3 min on 4 vCPUs (AMD EPYC).", "Together these used 12 vCPU-hours."]}}